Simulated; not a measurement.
{"material": "amorphous Lu₀.₈Hf₀.₂O₁.₆ on Ge", "family": "amorphous insulators on silicon, germanium and other cubic channels", "design": {"channel": "Ge", "host": "Lu", "guest": "Hf", "share": 0.2, "nitrogen": 0}, "what": "one periodic stack of amorphous Lu₀.₈Hf₀.₂O₁.₆ and Ge(001), with two interfaces", "formula": "Hf9Lu36Ge88O88", "method": "A stack is periodic, with two abrupt interfaces on Ge(001), and has no native oxide, interlayer, hydrogen or fixed charge. The insulator has just enough extra anions to take the electrons of the faces' cut bonds. The insulator was melted and quenched between the faces by the learned potential PET-MAD, with every mass set to 25 u, under restraints that keep the channel whole, its back bonds free of anions, the anions apart and the film unpolarised. Then r²SCAN relaxed it for up to about eight steps at one k-point, with the channel's inner planes held, and lined up the two sides by the potentials at their atoms. The insulator's edges are medians over 6 cells of the glass alone, which PET-MAD quenched and r²SCAN relaxed. They are from PBE0 with 1/ε∞ of exact exchange, in one snapshot of PET-MAD's zero-point and 300 K vibrations. The channel's edges are HSE06's at r²SCAN's lattice, with the valence edge raised as spin–orbit coupling raises r²SCAN's. The code is our DFT code, but for the channel's lattice and spin–orbit shift and the glass's ε∞, which are VASP's.", "check_against_measurements": {"summary": "This method failed its check, against internal photoemission from one group on 12 channels and photoemission from seven groups on silicon. Between channels, a change in the insulator's conduction edge over the channel's valence edge was 0.68 eV off (root mean square), where 0.5 was allowed and predicting no change gives 0.70. A change of insulator was 0.69 eV off for electrons, against 0.64, and 0.87 for holes, against 0.92. Without silica, both were about twice as far off as predicting no change. Against internal photoemission, the conduction edges of insulators other than silica lay 0.5 eV too low on silicon, on average, and 0.5 eV too high on germanium. Barriers for holes were 0.7 eV too high on average, and Al₂O₃'s and HfO₂'s on silicon 0.9 to 2.3 eV too high. Nine of the alloy channels weren't compared, SiGe among them. The channel's gap, which the barrier for electrons subtracts, is unchecked, as are the density, the permittivity and the bonds.", "properties": {}}, "caveats": ["The potential feels no long-range field, and it sets where the ions near the interface end up, and so the interface's dipole. Melting eight pairs again in r²SCAN moved their mean barriers by up to 0.7 eV, and the standard errors leave that out.", "A stack has a gap if r²SCAN gives it over 0.3 eV at its one k-point. The others are averaged in, and the mean is unsound if they are the majority.", "By our own rule, a cell is partly crystallised if its cations' strongest Bragg peak is over half a perfect crystal's. Glassy ones have 0.15 to 0.4 of it, and some lie between.", "The hybrid's gaps of these glasses can miss those of real films by about 2 eV either way. Silica's is 9.9 eV against a measured 8.9 (Afanas'ev and Stesmans, 2000)."], "this_stack": {"electron_barrier_ev": 2.328, "hole_barrier_ev": 2.868, "r2scan_gap_at_one_k_point_ev": 0.737}, "mean_of_all_stacks": {"electron_barrier_ev": 2.73, "hole_barrier_ev": 2.466, "percent_with_a_gap": 100.0}, "partly_crystallised": false, "strongest_bragg_peak_of_the_cations": 0.314, "mean_atom_of_the_channel_faces": {"bonds_to_insulator_anions": 2.125, "bonds_to_insulator_cations": 0.0, "bonds_along_the_face": 0.0, "share_with_under_four_bonds": 0.0}, "largest_force_left_ev_angstrom": 0.03, "quench_ps": 14.4, "structure_from_learned_potential": {"lattice_angstrom": [[11.361, 0.0, 0.0], [0.0, 11.361, 0.0], [0.0, 0.0, 30.409]], "sites_fractional": [["Ge", 0.0135, 0.0185, 0.4707], ["Ge", 0.2425, 0.2302, 0.4593], ["Ge", 0.0287, 0.4913, 0.4682], ["Ge", 0.23, 0.7099, 0.496], ["Ge", 0.5127, 0.022, 0.4652], ["Ge", 0.7254, 0.2307, 0.4606], ["Ge", 0.5184, 0.5103, 0.467], ["Ge", 0.7444, 0.7154, 0.4591], ["Ge", 0.1331, 0.372, 0.4155], ["Ge", 0.3751, 0.1132, 0.4145], ["Ge", 0.1319, 0.8575, 0.4317], ["Ge", 0.3662, 0.635, 0.4284], ["Ge", 0.6227, 0.3766, 0.4171], ["Ge", 0.8723, 0.1166, 0.4196], ["Ge", 0.6249, 0.8698, 0.4225], ["Ge", 0.8877, 0.6047, 0.4187], ["Ge", 0.9968, 0.2479, 0.3737], ["Ge", 0.2398, 0.9864, 0.3753], ["Ge", 0.0033, 0.7506, 0.377], ["Ge", 0.2574, 0.5061, 0.3747], ["Ge", 0.4973, 0.2496, 0.3725], ["Ge", 0.7477, 0.9938, 0.3738], ["Ge", 0.4941, 0.7489, 0.3764], ["Ge", 0.7519, 0.4964, 0.3722], ["Ge", 0.125, 0.125, 0.3269], ["Ge", 0.375, 0.375, 0.3269], ["Ge", 0.125, 0.625, 0.3269], ["Ge", 0.375, 0.875, 0.3269], ["Ge", 0.625, 0.125, 0.3269], ["Ge", 0.875, 0.375, 0.3269], ["Ge", 0.625, 0.625, 0.3269], ["Ge", 0.875, 0.875, 0.3269], ["Ge", 0.0, 0.0, 0.2802], ["Ge", 0.25, 0.25, 0.2802], ["Ge", 0.0, 0.5, 0.2802], ["Ge", 0.25, 0.75, 0.2802], ["Ge", 0.5, 0.0, 0.2802], ["Ge", 0.75, 0.25, 0.2802], ["Ge", 0.5, 0.5, 0.2802], ["Ge", 0.75, 0.75, 0.2802], ["Ge", 0.125, 0.375, 0.2335], ["Ge", 0.375, 0.125, 0.2335], ["Ge", 0.125, 0.875, 0.2335], ["Ge", 0.375, 0.625, 0.2335], ["Ge", 0.625, 0.375, 0.2335], ["Ge", 0.875, 0.125, 0.2335], ["Ge", 0.625, 0.875, 0.2335], ["Ge", 0.875, 0.625, 0.2335], ["Ge", 0.0, 0.25, 0.1868], ["Ge", 0.25, 0.0, 0.1868], ["Ge", 0.0, 0.75, 0.1868], ["Ge", 0.25, 0.5, 0.1868], ["Ge", 0.5, 0.25, 0.1868], ["Ge", 0.75, 0.0, 0.1868], ["Ge", 0.5, 0.75, 0.1868], ["Ge", 0.75, 0.5, 0.1868], ["Ge", 0.125, 0.125, 0.1401], ["Ge", 0.375, 0.375, 0.1401], ["Ge", 0.125, 0.625, 0.1401], ["Ge", 0.375, 0.875, 0.1401], ["Ge", 0.625, 0.125, 0.1401], ["Ge", 0.875, 0.375, 0.1401], ["Ge", 0.625, 0.625, 0.1401], ["Ge", 0.875, 0.875, 0.1401], ["Ge", 0.9954, 0.0003, 0.0938], ["Ge", 0.2527, 0.2519, 0.093], ["Ge", 0.0032, 0.4964, 0.0965], ["Ge", 0.2533, 0.7514, 0.0903], ["Ge", 0.4971, 0.0026, 0.088], ["Ge", 0.7471, 0.2524, 0.0953], ["Ge", 0.498, 0.5029, 0.0908], ["Ge", 0.7449, 0.7548, 0.0911], ["Ge", 0.1314, 0.3825, 0.048], ["Ge", 0.3726, 0.1407, 0.0409], ["Ge", 0.1241, 0.8836, 0.0468], ["Ge", 0.3758, 0.6265, 0.0389], ["Ge", 0.6391, 0.385, 0.0478], ["Ge", 0.8626, 0.1221, 0.0493], ["Ge", 0.6277, 0.884, 0.0378], ["Ge", 0.8705, 0.6098, 0.0529], ["Ge", 0.0027, 0.244, 0.0114], ["Ge", 0.2095, 0.0414, 0.9986], ["Ge", 0.0015, 0.735, 0.0113], ["Ge", 0.2168, 0.5225, 0.9921], ["Ge", 0.5167, 0.2668, 0.9981], ["Ge", 0.723, 0.0504, 0.9902], ["Ge", 0.5168, 0.7401, 0.9909], ["Ge", 0.8106, 0.4524, 0.9927], ["Lu", 0.3162, 0.8664, 0.9035], ["O", 0.4476, 0.0093, 0.5171], ["O", 0.0894, 0.5996, 0.8426], ["O", 0.4677, 0.3522, 0.9522], ["Lu", 0.267, 0.7148, 0.5992], ["Hf", 0.7896, 0.7163, 0.9351], ["Hf", 0.6663, 0.9757, 0.7669], ["O", 0.6435, 0.6051, 0.4854], ["O", 0.5637, 0.8239, 0.7467], ["Lu", 0.5192, 0.9129, 0.5749], ["O", 0.7829, 0.1162, 0.6354], ["O", 0.166, 0.0945, 0.591], ["O", 0.1221, 0.1388, 0.481], ["O", 0.6272, 0.7609, 0.5595], ["O", 0.8432, 0.3861, 0.8006], ["O", 0.1382, 0.5774, 0.4977], ["O", 0.4069, 0.8219, 0.6181], ["Lu", 0.866, 0.2014, 0.8016], ["Lu", 0.6176, 0.5785, 0.5591], ["Lu", 0.808, 0.2865, 0.9051], ["O", 0.2607, 0.4218, 0.8395], ["O", 0.8966, 0.6119, 0.7734], ["O", 0.715, 0.8566, 0.9066], ["O", 0.9921, 0.399, 0.5123], ["O", 0.5848, 0.0386, 0.7088], ["O", 0.7943, 0.8793, 0.7303], ["O", 0.101, 0.6338, 0.9815], ["O", 0.1878, 0.7351, 0.8986], ["O", 0.6884, 0.6157, 0.8901], ["Hf", 0.0508, 0.8021, 0.8615], ["O", 0.7156, 0.17, 0.8571], ["O", 0.1287, 0.0263, 0.7522], ["O", 0.2829, 0.2309, 0.7645], ["O", 0.3853, 0.0015, 0.7829], ["Lu", 0.316, 0.4247, 0.7686], ["O", 0.1287, 0.2598, 0.668], ["O", 0.8068, 0.7021, 0.665], ["O", 0.7071, 0.0068, 0.5509], ["O", 0.8721, 0.561, 0.9557], ["O", 0.3316, 0.6433, 0.5357], ["Hf", 0.757, 0.5377, 0.6497], ["O", 0.4099, 0.7731, 0.849], ["O", 0.6545, 0.9311, 0.8309], ["O", 0.141, 0.3752, 0.5846], ["O", 0.1466, 0.8327, 0.6339], ["Lu", 0.9362, 0.212, 0.659], ["O", 0.1845, 0.2185, 0.8773], ["O", 0.0351, 0.8177, 0.7984], ["O", 0.6032, 0.1478, 0.9775], ["O", 0.472, 0.2506, 0.676], ["Lu", 0.0907, 0.2227, 0.5476], ["O", 0.6267, 0.6403, 0.9684], ["O", 0.7908, 0.2607, 0.5109], ["O", 0.3098, 0.5376, 0.6176], ["Lu", 0.6009, 0.7656, 0.857], ["O", 0.3837, 0.3211, 0.5951], ["O", 0.0668, 0.5935, 0.6089], ["O", 0.488, 0.3431, 0.7779], ["O", 0.7338, 0.5148, 0.7141], ["Lu", 0.3911, 0.8114, 0.7777], ["O", 0.933, 0.2439, 0.5854], ["O", 0.8441, 0.0151, 0.7937], ["Lu", 0.4721, 0.2095, 0.5457], ["O", 0.2341, 0.9949, 0.9447], ["Lu", 0.8138, 0.5476, 0.8362], ["Lu", 0.3302, 0.3351, 0.8969], ["Hf", 0.7874, 0.0065, 0.8752], ["Hf", 0.7782, 0.1626, 0.5653], ["O", 0.6228, 0.1483, 0.7801], ["O", 0.4489, 0.0891, 0.5993], ["O", 0.2868, 0.6301, 0.7843], ["Lu", 0.0877, 0.6442, 0.766], ["Lu", 0.2954, 0.4519, 0.5533], ["O", 0.9143, 0.3318, 0.9744], ["Lu", 0.4736, 0.891, 0.6812], ["Lu", 0.1104, 0.2261, 0.7384], ["O", 0.4317, 0.5159, 0.8893], ["O", 0.1007, 0.4157, 0.7663], ["O", 0.3402, 0.0413, 0.6822], ["O", 0.7918, 0.0743, 0.9384], ["O", 0.204, 0.4668, 0.9368], ["O", 0.9071, 0.8034, 0.9728], ["O", 0.1794, 0.9546, 0.8594], ["Lu", 0.0007, 0.7145, 0.6558], ["Lu", 0.959, 0.4552, 0.5792], ["O", 0.177, 0.8077, 0.5401], ["O", 0.915, 0.8651, 0.6077], ["Lu", 0.2868, 0.6071, 0.8547], ["Hf", 0.9702, 0.9384, 0.7516], ["Lu", 0.0812, 0.3615, 0.8363], ["O", 0.4507, 0.8007, 0.9444], ["O", 0.047, 0.8029, 0.7167], ["Lu", 0.4522, 0.1626, 0.7405], ["O", 0.0477, 0.5656, 0.6998], ["O", 0.3231, 0.8095, 0.7134], ["Lu", 0.2429, 0.0957, 0.8145], ["O", 0.3064, 0.4419, 0.6986], ["O", 0.5912, 0.1576, 0.4811], ["Lu", 0.7908, 0.8453, 0.5553], ["O", 0.7921, 0.5482, 0.5808], ["O", 0.4926, 0.4498, 0.5213], ["O", 0.6235, 0.9316, 0.635], ["O", 0.6316, 0.2399, 0.5832], ["Lu", 0.0779, 0.0808, 0.903], ["O", 0.9254, 0.1622, 0.8744], ["O", 0.0546, 0.1957, 0.8044], ["O", 0.8904, 0.4132, 0.6511], ["Lu", 0.5909, 0.1315, 0.6439], ["Lu", 0.8032, 0.9327, 0.6603], ["Lu", 0.1561, 0.459, 0.6555], ["O", 0.9693, 0.0198, 0.5277], ["Lu", 0.1936, 0.9238, 0.6941], ["Lu", 0.4417, 0.4267, 0.6515], ["O", 0.96, 0.0235, 0.6894], ["Lu", 0.2982, 0.1733, 0.6344], ["O", 0.6548, 0.3923, 0.869], ["O", 0.7074, 0.3944, 0.9533], ["O", 0.913, 0.693, 0.8854], ["Lu", 0.7401, 0.6897, 0.7432], ["Lu", 0.0811, 0.9311, 0.5784], ["O", 0.5895, 0.529, 0.6286], ["O", 0.0901, 0.1441, 0.977], ["Hf", 0.5733, 0.2671, 0.8286], ["O", 0.8427, 0.7777, 0.4964], ["O", 0.4329, 0.2141, 0.8582], ["O", 0.2893, 0.2772, 0.5131], ["O", 0.9169, 0.251, 0.7287], ["Hf", 0.5835, 0.4914, 0.9186], ["O", 0.9502, 0.9335, 0.8831], ["O", 0.9379, 0.4224, 0.8816], ["Lu", 0.0331, 0.5584, 0.9149], ["O", 0.679, 0.6642, 0.8071], ["Lu", 0.9072, 0.4436, 0.7356]]}, "structure_after_r2scan": {"lattice_angstrom": [[11.361, 0.0, 0.0], [0.0, 11.361, 0.0], [0.0, 0.0, 30.409]], "sites_fractional": [["Ge", 0.0133, 0.0199, 0.4694], ["Ge", 0.2407, 0.2296, 0.4595], ["Ge", 0.0311, 0.4965, 0.4679], ["Ge", 0.2328, 0.7164, 0.4942], ["Ge", 0.515, 0.0261, 0.4652], ["Ge", 0.7272, 0.2333, 0.4601], ["Ge", 0.5214, 0.5128, 0.4662], ["Ge", 0.7463, 0.7184, 0.4574], ["Ge", 0.1333, 0.3732, 0.4158], ["Ge", 0.375, 0.1138, 0.4152], ["Ge", 0.1298, 0.8602, 0.432], ["Ge", 0.3691, 0.6354, 0.4287], ["Ge", 0.6246, 0.378, 0.4172], ["Ge", 0.8717, 0.1184, 0.4197], ["Ge", 0.6261, 0.8727, 0.4224], ["Ge", 0.8876, 0.6065, 0.4178], ["Ge", 0.9972, 0.2486, 0.3734], ["Ge", 0.2396, 0.9867, 0.375], ["Ge", 0.0041, 0.7519, 0.3759], ["Ge", 0.2584, 0.507, 0.3741], ["Ge", 0.4978, 0.2501, 0.3724], ["Ge", 0.7486, 0.9953, 0.3731], ["Ge", 0.4952, 0.7498, 0.3758], ["Ge", 0.7523, 0.4969, 0.3713], ["Ge", 0.125, 0.125, 0.3269], ["Ge", 0.375, 0.375, 0.3269], ["Ge", 0.125, 0.625, 0.3269], ["Ge", 0.375, 0.875, 0.3269], ["Ge", 0.625, 0.125, 0.3269], ["Ge", 0.875, 0.375, 0.3269], ["Ge", 0.625, 0.625, 0.3269], ["Ge", 0.875, 0.875, 0.3269], ["Ge", 0.0, 0.0, 0.2802], ["Ge", 0.25, 0.25, 0.2802], ["Ge", 0.0, 0.5, 0.2802], ["Ge", 0.25, 0.75, 0.2802], ["Ge", 0.5, 0.0, 0.2802], ["Ge", 0.75, 0.25, 0.2802], ["Ge", 0.5, 0.5, 0.2802], ["Ge", 0.75, 0.75, 0.2802], ["Ge", 0.125, 0.375, 0.2335], ["Ge", 0.375, 0.125, 0.2335], ["Ge", 0.125, 0.875, 0.2335], ["Ge", 0.375, 0.625, 0.2335], ["Ge", 0.625, 0.375, 0.2335], ["Ge", 0.875, 0.125, 0.2335], ["Ge", 0.625, 0.875, 0.2335], ["Ge", 0.875, 0.625, 0.2335], ["Ge", 0.0, 0.25, 0.1868], ["Ge", 0.25, 0.0, 0.1868], ["Ge", 0.0, 0.75, 0.1868], ["Ge", 0.25, 0.5, 0.1868], ["Ge", 0.5, 0.25, 0.1868], ["Ge", 0.75, 0.0, 0.1868], ["Ge", 0.5, 0.75, 0.1868], ["Ge", 0.75, 0.5, 0.1868], ["Ge", 0.125, 0.125, 0.1401], ["Ge", 0.375, 0.375, 0.1401], ["Ge", 0.125, 0.625, 0.1401], ["Ge", 0.375, 0.875, 0.1401], ["Ge", 0.625, 0.125, 0.1401], ["Ge", 0.875, 0.375, 0.1401], ["Ge", 0.625, 0.625, 0.1401], ["Ge", 0.875, 0.875, 0.1401], ["Ge", 0.9952, 0.0004, 0.094], ["Ge", 0.2513, 0.254, 0.0939], ["Ge", 0.0024, 0.4979, 0.0968], ["Ge", 0.2537, 0.7523, 0.0907], ["Ge", 0.4958, 0.005, 0.0885], ["Ge", 0.745, 0.2536, 0.0958], ["Ge", 0.4979, 0.5031, 0.0913], ["Ge", 0.7448, 0.7544, 0.0913], ["Ge", 0.132, 0.3857, 0.0485], ["Ge", 0.3734, 0.1467, 0.0417], ["Ge", 0.1274, 0.8871, 0.047], ["Ge", 0.3765, 0.628, 0.0386], ["Ge", 0.6418, 0.3898, 0.0481], ["Ge", 0.8642, 0.1263, 0.0496], ["Ge", 0.6291, 0.8869, 0.0383], ["Ge", 0.8742, 0.6141, 0.0524], ["Ge", 0.0022, 0.2505, 0.012], ["Ge", 0.2108, 0.0481, 0.0002], ["Ge", 0.0054, 0.7402, 0.0126], ["Ge", 0.2148, 0.5259, 0.9922], ["Ge", 0.5188, 0.2719, 0.9999], ["Ge", 0.7233, 0.0573, 0.9917], ["Ge", 0.5177, 0.7456, 0.9924], ["Ge", 0.8119, 0.4639, 0.9934], ["Lu", 0.3196, 0.8759, 0.9043], ["O", 0.4512, 0.0144, 0.5173], ["O", 0.0974, 0.605, 0.8438], ["O", 0.4709, 0.3586, 0.9544], ["Lu", 0.2753, 0.7251, 0.5976], ["Hf", 0.7938, 0.729, 0.9353], ["Hf", 0.6719, 0.99, 0.7672], ["O", 0.6435, 0.6117, 0.4841], ["O", 0.5676, 0.8348, 0.7472], ["Lu", 0.5297, 0.9225, 0.5748], ["O", 0.7859, 0.1256, 0.6358], ["O", 0.1651, 0.1052, 0.5903], ["O", 0.1182, 0.1415, 0.4823], ["O", 0.6419, 0.7765, 0.5576], ["O", 0.8033, 0.3892, 0.7953], ["O", 0.1415, 0.5837, 0.4964], ["O", 0.4158, 0.8285, 0.6175], ["Lu", 0.8738, 0.215, 0.8023], ["Lu", 0.6213, 0.5946, 0.5573], ["Lu", 0.8154, 0.2998, 0.9065], ["O", 0.277, 0.4344, 0.8393], ["O", 0.8941, 0.6141, 0.7741], ["O", 0.719, 0.8707, 0.9082], ["O", 0.9939, 0.4073, 0.5129], ["O", 0.5836, 0.0506, 0.7098], ["O", 0.7974, 0.8887, 0.7302], ["O", 0.1003, 0.6372, 0.9818], ["O", 0.1911, 0.7456, 0.8996], ["O", 0.6906, 0.6317, 0.8908], ["Hf", 0.0536, 0.8141, 0.8621], ["O", 0.7268, 0.186, 0.8568], ["O", 0.1282, 0.0385, 0.7527], ["O", 0.2891, 0.2456, 0.7661], ["O", 0.386, 0.0121, 0.7827], ["Lu", 0.3282, 0.4413, 0.7685], ["O", 0.1328, 0.2711, 0.6679], ["O", 0.8106, 0.7163, 0.6644], ["O", 0.7082, 0.0228, 0.5517], ["O", 0.8707, 0.5672, 0.9536], ["O", 0.3366, 0.6512, 0.5339], ["Hf", 0.7562, 0.5534, 0.648], ["O", 0.415, 0.7859, 0.8497], ["O", 0.6648, 0.9438, 0.8311], ["O", 0.1441, 0.3866, 0.5844], ["O", 0.1524, 0.8409, 0.6332], ["Lu", 0.9419, 0.2154, 0.6596], ["O", 0.2005, 0.2247, 0.8764], ["O", 0.0298, 0.8252, 0.7991], ["O", 0.5953, 0.1433, 0.9815], ["O", 0.473, 0.2607, 0.6761], ["Lu", 0.0941, 0.2372, 0.5474], ["O", 0.6295, 0.6469, 0.9699], ["O", 0.7941, 0.2643, 0.5101], ["O", 0.3126, 0.5475, 0.6164], ["Lu", 0.6054, 0.7802, 0.8576], ["O", 0.385, 0.3297, 0.5942], ["O", 0.067, 0.6008, 0.6094], ["O", 0.4983, 0.3608, 0.7751], ["O", 0.7258, 0.5321, 0.7124], ["Lu", 0.395, 0.8217, 0.7777], ["O", 0.9361, 0.255, 0.5859], ["O", 0.8493, 0.0326, 0.7908], ["Lu", 0.4757, 0.2186, 0.5452], ["O", 0.2371, 0.0034, 0.9461], ["Lu", 0.8033, 0.5479, 0.8356], ["Lu", 0.3462, 0.3439, 0.8964], ["Hf", 0.7931, 0.0213, 0.8772], ["Hf", 0.7784, 0.1776, 0.5667], ["O", 0.6291, 0.1611, 0.7801], ["O", 0.4537, 0.0991, 0.5989], ["O", 0.292, 0.6422, 0.7851], ["Lu", 0.0863, 0.6463, 0.7669], ["Lu", 0.2987, 0.4615, 0.5517], ["O", 0.917, 0.3418, 0.9753], ["Lu", 0.474, 0.9039, 0.6814], ["Lu", 0.1173, 0.2512, 0.739], ["O", 0.4373, 0.5295, 0.8932], ["O", 0.1043, 0.4317, 0.7685], ["O", 0.3394, 0.0494, 0.6806], ["O", 0.7897, 0.0888, 0.94], ["O", 0.2045, 0.4719, 0.9368], ["O", 0.9093, 0.8098, 0.9752], ["O", 0.1829, 0.9633, 0.8595], ["Lu", 0.0044, 0.7241, 0.6555], ["Lu", 0.959, 0.4645, 0.5799], ["O", 0.1827, 0.8151, 0.5385], ["O", 0.9201, 0.8735, 0.6063], ["Lu", 0.2941, 0.6191, 0.8557], ["Hf", 0.9722, 0.946, 0.7509], ["Lu", 0.0992, 0.3755, 0.8379], ["O", 0.4506, 0.8076, 0.9463], ["O", 0.0514, 0.8094, 0.7173], ["Lu", 0.459, 0.1793, 0.742], ["O", 0.045, 0.5713, 0.6998], ["O", 0.3259, 0.8202, 0.7137], ["Lu", 0.2376, 0.1005, 0.8114], ["O", 0.3099, 0.4542, 0.6984], ["O", 0.5914, 0.1635, 0.4803], ["Lu", 0.8066, 0.8665, 0.5499], ["O", 0.7938, 0.5592, 0.58], ["O", 0.4955, 0.4548, 0.5207], ["O", 0.6255, 0.9439, 0.6363], ["O", 0.6325, 0.2546, 0.5841], ["Lu", 0.0877, 0.0924, 0.9036], ["O", 0.9328, 0.172, 0.8772], ["O", 0.0609, 0.2135, 0.805], ["O", 0.8826, 0.4231, 0.652], ["Lu", 0.5939, 0.1415, 0.6445], ["Lu", 0.806, 0.9367, 0.659], ["Lu", 0.1597, 0.4695, 0.6551], ["O", 0.9636, 0.0046, 0.5255], ["Lu", 0.1947, 0.9331, 0.6942], ["Lu", 0.445, 0.4363, 0.65], ["O", 0.9642, 0.0284, 0.6878], ["Lu", 0.2995, 0.1816, 0.6334], ["O", 0.6709, 0.414, 0.8704], ["O", 0.7076, 0.4, 0.9554], ["O", 0.9187, 0.7065, 0.8869], ["Lu", 0.7376, 0.7024, 0.7437], ["Lu", 0.0874, 0.9385, 0.5772], ["O", 0.5899, 0.5415, 0.6265], ["O", 0.0906, 0.1494, 0.9784], ["Hf", 0.5979, 0.2943, 0.8249], ["O", 0.8486, 0.7756, 0.4942], ["O", 0.4653, 0.246, 0.8592], ["O", 0.2874, 0.2826, 0.5127], ["O", 0.924, 0.2629, 0.7285], ["Hf", 0.5903, 0.505, 0.921], ["O", 0.955, 0.9458, 0.8843], ["O", 0.9416, 0.43, 0.8774], ["Lu", 0.0343, 0.5673, 0.9139], ["O", 0.6764, 0.6736, 0.8074], ["Lu", 0.8937, 0.4529, 0.733]]}, "definitions": "The barrier for holes is the channel's valence edge less the insulator's, and that for electrons is the insulator's conduction edge less the channel's. By our own rule, the glass's valence edge passes over one filled level for every 20 anions, which in oxides usually puts it 0.2 to 0.7 eV under the highest, and with nitrogen can put it further. Its conduction edge passes over up to as many empty levels that are spread over fewer than ten atoms.", "run_times": ["r²SCAN and HSE06 on the channel's crystal in our DFT code (8 atoms): 44 s on 16 vCPUs (Intel Xeon).", "melt, quench and vibrations of the glass with PET-MAD, 6 runs (104 atoms): 2,492 to 2,646 s each on 4 vCPUs (AMD EPYC).", "r²SCAN relaxation of the glass in our DFT code, 6 runs (104 atoms): 141 to 782 s each on 16 vCPUs (AMD EPYC, Intel Xeon).", "levels of the glass in our DFT code, once with HSE06 and twice with dielectric-dependent PBE0, 6 runs (104 atoms): 577 to 1,160 s each on 16 vCPUs (AMD EPYC, Intel Xeon).", "melt and quench of the insulator on the channel with PET-MAD, 10 runs (221 atoms): 728 to 1,458 s each on 16 vCPUs (AMD EPYC, Intel Xeon).", "r²SCAN relaxation of the stack in our DFT code, 10 runs (221 atoms): 308 to 902 s each on 16 vCPUs (AMD EPYC, Intel Xeon)."]}